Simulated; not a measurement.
{"formula": "C13H13F2NO5", "space_group": "P-1", "property": "band gap", "method": {"name": "HSE06, without phonons or spin–orbit coupling, but for the values that name the coupling", "program": "dft", "known_error": ""}, "notes": ["Coordinates of k are in the reciprocal axes of the conventional cell."], "values": {"band_gap_eV": 3.23, "gap_type": "indirect", "valence_top_at": "zone-boundary point k = (0, 0.5, 0)", "conduction_bottom_at": "zone-boundary point k = (0.5, 0, 0)", "least_direct_gap_eV": 3.33, "least_direct_gap_at": "zone-boundary point k = (0.5, 0.5, 0)", "band_gap_with_spin_orbit_eV": 3.23}, "structure": {"cell": {"a": 5.385, "b": 9.427, "c": 12.201, "alpha": 81.59, "beta": 81.2, "gamma": 83.25}, "sites": [["C", "2i", 0.0008, 0.4046, 0.3891], ["C", "2i", 0.0531, 0.0559, 0.7948], ["C", "2i", 0.0297, 0.9671, 0.3142], ["C", "2i", 0.1, 0.7686, 0.4533], ["C", "2i", 0.1154, 0.7848, 0.8606], ["C", "2i", 0.1425, 0.1623, 0.5241], ["C", "2i", 0.1744, 0.6463, 0.5211], ["C", "2i", 0.224, 0.9323, 0.8444], ["C", "2i", 0.2373, 0.8517, 0.353], ["C", "2i", 0.2401, 0.3368, 0.0514], ["C", "2i", 0.2442, 0.3367, 0.3674], ["C", "2i", 0.318, 0.2125, 0.4354], ["C", "2i", 0.3979, 0.3364, 0.9386], ["H", "2i", 0.0851, 0.0757, 0.3099], ["H", "2i", 0.1147, 0.9321, 0.1432], ["H", "2i", 0.1051, 0.4319, 0.0575], ["H", "2i", 0.1472, 0.1548, 0.7838], ["H", "2i", 0.3159, 0.784, 0.2883], ["H", "2i", 0.2793, 0.3485, 0.8723], ["H", "2i", 0.361, 0.5908, 0.5059], ["H", "2i", 0.3535, 0.3267, 0.1195], ["H", "2i", 0.3755, 0.3815, 0.2985], ["H", "2i", 0.393, 0.9013, 0.375], ["H", "2i", 0.5048, 0.1569, 0.4198], ["H", "2i", 0.4774, 0.7632, 0.0649], ["H", "2i", 0.5142, 0.4264, 0.9222], ["O", "2i", 0.0821, 0.5792, 0.2388], ["O", "2i", 0.0995, 0.2097, 0.0712], ["O", "2i", 0.1874, 0.0429, 0.5964], ["O", "2i", 0.2154, 0.684, 0.8141], ["O", "2i", 0.287, 0.4059, 0.6616], ["N", "2i", 0.0724, 0.4665, 0.6824], ["F", "2i", 0.2714, 0.96, 0.9459], ["F", "2i", 0.4537, 0.9184, 0.78]], "relaxed_in": "r²SCAN+rVV10", "starting_structure": "a measured one from the Crystallography Open Database"}, "ground_state": {"method": "r²SCAN+rVV10", "program": "dft", "energy_above_hull_meV_per_atom": 336, "band_gap_eV": 2.44, "magnetic_order": "none"}, "notes_on_the_results": {"notes": ["Spin–orbit coupling doesn't change the gap in r²SCAN on this structure, and so is taken not to change HSE06's.", "The remaining notes are on the crystal's structure and ground state.", "Its volume ends 6% smaller than in the measured structure from which it began. The calculation leaves out thermal and zero-point expansion."]}, "run_times": {"this_property": ["HSE06 single point with band energies (68 atoms, 20 k-points, bands at 7 k-points): 37 s on 32 vCPUs (AMD EPYC).", "r²SCAN single point, 2 runs (68 atoms): 10 s (16 k-points) and 28 s (80 k-points) on 16 vCPUs (Intel Xeon).", "r²SCAN single point with band energies, 3 runs (68 atoms, 16 k-points): from 9 s (bands at 15 k-points) to 29 s (bands at 81 k-points) on 16 vCPUs (AMD EPYC), summing to 61 s.", "r²SCAN+SOC single point with band energies (68 atoms, 16 k-points, with a search for the band edges over many further k-points): 27 s on 16 vCPUs (AMD EPYC).", "Together these used 53 vCPU-minutes.", "Of these, the runs added for a study of the band edges with spin–orbit coupling (methods run: r²SCAN, r²SCAN+SOC) used 34 vCPU-minutes.", "A calculation may also rest on runs that weren't added for it."]}}